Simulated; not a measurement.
{"formula": "K4BeAs2", "space_group": "R-3m", "property": "refractive index and optical absorption", "method": {"name": "r²SCAN+rVV10 by independent particles, moved to HSE06's gap, without excitons, local fields, phonons or spin–orbit coupling", "program": "dft", "known_error": "In our tests on 54 crystals with direct gaps over 1.2 eV, it missed the refractive index measured below the gap by 3% on average, while Abbe numbers were about a quarter too high, and absorption near the edge was often only half the measured."}, "notes": ["The onsets share the error of HSE06's gap. In our tests on 150 semiconductors to which it gave 1 to 4 eV, HSE06 missed the measured gap by 0.3 eV on average, and was up to about 1 eV too narrow in ionic ones.", "The remaining notes are on the crystal's structure and ground state.", "The gap in r²SCAN+rVV10 is typically 20 to 30% too narrow, by our tests."], "caution": "Some of these results are doubtful; see the notes after them.", "values": {"refractive_index_at_long_wavelengths": 2.18, "electronic_permittivity": 4.76, "refractive_index_at_589_nm": 2.5, "refractive_index_at_589_nm_by_polarisation": {"across c": 2.31, "along c": 2.85}, "birefringence_at_long_wavelengths": 0.335, "birefringence_at_589_nm": 0.54, "abbe_number": null, "onset_of_direct_absorption_at_1_per_μm_eV": 2.42, "onset_above_band_gap_eV": 0.81, "onset_of_direct_absorption_at_10_per_μm_eV": 2.85, "direct_absorption_at_589_nm_per_μm": 0.29, "efficiency_of_an_ideal_solar_cell_0.5_μm_thick_by_direct_absorption_percent": 12.0}, "structure": {"cell": {"a": 5.631, "c": 25.733}, "sites": [["K", "6c", 0, 0, 0.2085], ["K", "6c", 0, 0, 0.3756], ["Be", "3a", 0, 0, 0], ["As", "6c", 0, 0, 0.0803]], "relaxed_in": "r²SCAN+rVV10", "starting_structure": "a measured one from the Crystallography Open Database"}, "ground_state": {"method": "r²SCAN+rVV10", "program": "dft", "energy_above_hull_meV_per_atom": 0, "magnetic_order": "none"}, "notes_on_the_results": {"notes": ["Every transition is moved up by 0.30 eV, which makes the least direct gap 1.63 eV, as in HSE06. The band gap in HSE06 is 1.61 eV, and without phonons nothing is absorbed between the two.", "The transition across r²SCAN+rVV10's least direct gap, at Γ, is forbidden or nearly so: its Kane energy 2|p|²/m is under 0.01 eV. The first transition at that point whose mean Kane energy is 1 eV or more lies 0.81 eV higher.", "Direct absorption that is under 1 per μm, but can still matter in a thick piece, begins at the least direct gap of 1.63 eV.", "Some polarisation reaches 1 per μm at 2.41 eV, and at 2.54 eV all of them do, a spread of 0.13 eV. By axis, it is first reached at 2.41 eV across c and 2.54 eV along c.", "Up to 9 eV, the mean ε₂, smoothed, has 5 peaks, of which the lowest in energy and the most prominent are 6.3 at 3.0 eV, 8.9 at 3.7 eV, 5.0 at 4.9 eV and 4.8 at 6.1 eV.", "Light of 589 nm lies above the direct gap, so the index there is the real part of a complex one, which we haven't tested and which can change fast with the wavelength. The mean index rises by 0.4184 from 656 to 486 nm, for an Abbe number of 3.6, which doesn't count, since the crystal absorbs at or near those wavelengths.", "Sunlight (AM1.5G) offers 25.2 mA/cm² above the band gap of 1.61 eV, of which a film 500 nm thick on a mirror, with no reflection at its front, absorbs 10.1. With only the radiative loss of a perfect absorber with that gap, a film's efficiency would be 12.0%."]}, "run_times": {"this_property": ["HSE06 single point with band energies (7 atoms, 108 k-points, bands at 3 k-points): 19 s on 16 vCPUs (AMD EPYC).", "r²SCAN+rVV10 single point with independent-particle optics, 2 runs (7 atoms, 108 k-points): 16 s (1 k-point for the optics, 13 empty bands) and 3.5 min (41 empty bands) on 4 vCPUs (AMD EPYC).", "Together these used 20 vCPU-minutes."]}}